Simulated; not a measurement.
{"formula": "Y6Ni2Pt", "space_group": "Immm", "property": "relaxed structure and formation energy", "method": {"name": "r²SCAN", "program": "dft", "known_error": "On alloys and other crystals with few anions or none in our tests, it missed measured formation enthalpies by 0.05 eV per atom and volumes by 1.5% on average. Its competing phases and elements may have used any of our builds. Put on one zero, their energies agreed within 0.13 meV per atom in nine of ten, but about one magnetic run in fifty ended in another state."}, "notes": ["A learned potential took the relaxation's first steps, and DFT finished it. No distortion of lower symmetry was looked for, except any that an order of spins or orbitals brings, so the crystal may be unstable against one.", "The values with spin–orbit coupling rest on a further run, with no atom moved. All the others leave it out.", "The hull is built from a list of measured and predicted phases of these elements, in the same method. Most of those were relaxed by a learned potential and then loosely by DFT, which in a few left the potential's cell as it was.", "In our tests the cohesive energies of 22 transition metals missed by 0.4 eV per atom on average, and a compound carries its elements' errors in proportion.", "The states at the Fermi level are averaged over about 0.1 eV.", "A label such as Y1 counts that element's sites, in the structure's order.", "The formation energy is relative to hcp Y (ferromagnetic in r²SCAN, unlike the real metal; the moments lower that metal by about 40 meV per Y atom), ferromagnetic fcc Ni and fcc Pt.", "Our list of phases has no other structure of this formula, so none was compared."], "values": {"formation_energy_eV_per_atom": -0.472, "energy_above_hull_meV_per_atom": 35, "cohesive_energy_eV_per_atom": 4.88, "band_gap_eV": 0.0, "states_at_fermi_level_per_eV_per_atom": 0.73, "unenhanced_sommerfeld_coefficient_mJ_per_K2_per_mol_of_atoms": 1.73, "density_g_per_cm3": 6.52, "volume_Å3_per_atom": 23.96, "magnetic_order": "none", "formation_energy_with_spin_orbit_eV_per_atom": -0.469, "band_gap_with_spin_orbit_eV": 0.0, "states_at_fermi_level_with_spin_orbit_per_eV_per_atom": 0.75, "dimensions_of_bonding": 3, "is_polar": false, "nearest_neighbours_Å": {"Ni–Ni": 2.24, "Y–Ni": 2.71, "Y–Pt": 2.97}, "neighbours": {"Y1": "2 Ni at 2.82 and 3.27 Å, 2 Pt at 2.97 and 2.99 Å and 9 Y (6 at 3.49, 1 at 3.54 and 2 at 3.59 Å)", "Y2": "3 Ni (1 at 2.71 and 2 at 2.86 Å), 10 Y at 3.26 to 3.60 Å and 1 Pt at 3.34 Å", "Y3": "3 Ni (2 at 2.97 and 1 at 2.98 Å), 2 Pt at 3.04 and 3.79 Å and 9 Y at 3.37 to 3.60 Å", "Ni1": "8 Y (2 at 2.82, 4 at 2.86 and 2 at 2.98 Å), 1 Ni at 3.06 Å and 1 Pt at 3.26 Å", "Ni2": "1 Ni at 2.24 Å and 8 Y (2 at 2.71, 4 at 2.97 and 2 at 3.27 Å)", "Pt1": "12 Y (4 at 2.97, 4 at 3.34 and 4 at 3.79 Å) [distorted icosahedron]", "Pt2": "8 Y (4 at 2.99 and 4 at 3.04 Å) and 2 Ni at 3.26 Å"}, "lowest_mixture_of_other_formulas": [{"formula": "Y3Ni", "space_group": "Pnma", "share_of_atoms": 0.444, "formation_energy_eV_per_atom": -0.206, "structure_is_from": "the Materials Project"}, {"formula": "Y2Pt", "space_group": "Pnma", "share_of_atoms": 0.333, "formation_energy_eV_per_atom": -0.998, "structure_is_from": "the Materials Project"}, {"formula": "YNi", "space_group": "Pnma", "share_of_atoms": 0.222, "formation_energy_eV_per_atom": -0.374, "structure_is_from": "the Materials Project"}], "energy_above_that_mixture_meV_per_atom": 35}, "structure": {"cell": {"a": 9.399, "b": 9.577, "c": 9.58}, "sites": [["Y", "8l", 0, 0.315, 0.2508], ["Y", "8m", 0.1898, 0, 0.17], ["Y", "8n", 0.2691, 0.3242, 0], ["Ni", "4g", 0, 0.1599, 0], ["Ni", "4i", 0, 0, 0.3832], ["Pt", "2b", 0, 0.5, 0.5], ["Pt", "2d", 0.5, 0, 0.5]], "relaxed_in": "r²SCAN", "before_relaxation": {"source": "a calculated one from the Alexandria database", "space_group": "Immm", "cell": {"a": 9.425, "b": 9.564, "c": 9.656}, "sites": [["Y", "8l", 0, 0.3141, 0.2501], ["Y", "8m", 0.1921, 0, 0.1711], ["Y", "8n", 0.2695, 0.3236, 0], ["Ni", "4g", 0, 0.1569, 0], ["Ni", "4i", 0, 0, 0.3817], ["Pt", "2b", 0, 0.5, 0.5], ["Pt", "2d", 0.5, 0, 0.5]]}}, "notes_on_the_results": {"notes": ["The relaxed crystal is itself among the listed phases, one from Alexandria.", "No lower state came from starting with parallel or opposed spins."]}, "run_times": {"relaxation_and_ground_state": ["The learned potential PET-OMat, first guess at the structure, which DFT may not use (18 atoms): 9 s on 4 vCPUs (AMD EPYC).", "r²SCAN single point, 11 runs (18 atoms): from 26 s to 2.6 min (both of those: 72 k-points, spin-polarised, light settings) on 4 vCPUs, summing to 11 min.", "r²SCAN relaxation (18 atoms, 96 k-points, 5 steps): 54 s on 4 vCPUs (Intel Xeon 6975P-C).", "r²SCAN single point with band energies (18 atoms, 96 k-points, bands at 107 k-points): 3.9 min on 4 vCPUs (AMD EPYC 7R43).", "r²SCAN single point with density of states (18 atoms, 45 k-points, 360-point k-mesh for the density of states): 24 s on 4 vCPUs (AMD EPYC 9R45).", "r²SCAN+SOC single point with density of states (18 atoms, 45 k-points, 360-point k-mesh for the density of states): 4 s on one H100 GPU.", "Together these used 64 vCPU-minutes and 4 s of an H100."]}}